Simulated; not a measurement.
{"formula": "Y3ZrSb4", "space_group": "Cmmm", "property": "optical response and colour of a metal", "method": {"name": "r²SCAN+rVV10", "program": "dft", "known_error": "In our tests on 21 metals, its reflectance near 633 nm missed the measured one by 4 percentage points in the median, but by 19 to 28 in copper, TiN and AuAl₂, and in an earlier test by 38 in VN."}, "notes": ["The spectrum is that of independent particles, without local fields or spin–orbit coupling. The free electrons' damping isn't calculated, but taken as 0.1 eV. The transitions between bands are smeared by 0.1 eV, and their lifetimes, which would smooth peaks and dips, are left out.", "A reflectance is a flat surface's at normal incidence, and the colour is that of its mirror reflection in daylight. They and ε are means over polarisations. The film is free-standing and has that mean ε, and the sunlight is AM1.5G. The sphere is far smaller than the wavelength, and a value for a range is a mean over photon energy. The dip is the lowest clear local minimum from 390 to 750 nm, and its place is only rough.", "The lowest plasmon is taken as the first energy at which ε₁ rises through zero with an ε₂ under 2, or under 5 if that zero is sharp. The strongest peak of energy loss can lie far higher. Over 8 eV ε₁ often grazes zero, so the plasmon can be many eV wide, and another zero could have counted. Its energy hasn't been tested against measurement."], "structure": {"cell": {"a": 8.618, "b": 12.156, "c": 4.288}, "sites": [["Y", "2a", 0, 0, 0], ["Y", "4f", 0.25, 0.25, 0.5], ["Zr", "2b", 0.5, 0, 0], ["Sb", "4h", 0.26, 0, 0.5], ["Sb", "4i", 0, 0.2552, 0]], "relaxed_in": "r²SCAN+rVV10", "starting_structure": "a calculated one from the Alexandria database"}, "values": {"unscreened_plasma_energy_of_free_electrons_eV": 3.49, "least_unscreened_plasma_energy_over_polarisations_eV": 3.37, "polarisation_of_plasmon_and_onset": "none, as they are those of the mean ε", "lowest_plasmon_eV": 15.45, "interband_onset_eV": null, "reflectance_percent": {"450 nm": 38, "550 nm": 43, "633 nm": 41, "650 nm": 41}, "permittivity_at_633_nm": {"ε1": 9.6, "ε2": 13}, "dip_in_reflectance": {"wavelength_nm": 460, "reflectance_percent": 38}, "interband_ε2": {"0.5 eV": 6.9, "0.75 eV": 7.9, "1 eV": 9.0, "1.25 eV": 9.5, "1.5 eV": 10, "2 eV": 13, "3 eV": 12, "5 eV": 10}, "colour_CIELAB": {"L*": 71, "a*": -2, "b*": 4, "C*": 5}, "sunlight_absorbed_by_an_opaque_piece_percent": 59, "daylight_through_a_10_nm_film_percent": 31, "width_of_hyperbolic_range_eV": 0.0, "absorption_of_a_small_sphere_in_water_um2_per_um3": {"400 to 700 nm": 13, "700 to 1350 nm": 6.3}, "mean_interband_ε2_from_800_to_2500_nm": 8.8}, "ground_state": {"method": "r²SCAN+rVV10", "program": "dft", "energy_above_hull_meV_per_atom": 36, "magnetic_order": "none"}, "notes_on_the_results": {"notes": ["The free electrons' plasma energy is 3.49 eV (3.4 along a, 3.6 along b and 3.6 along c). The mean ε₁ first rises through zero at 0.82 eV, but with an ε₂ of 11 that is too damped to count as a plasmon. The lowest zero that is sharp, or has little loss, is the plasmon at 15.45 eV.", "Up to 8 eV, the mean ε₂ of the transitions between bands has local peaks of 15 at 2.2 eV, 13 at 3.8 eV and 7.8 at 7.1 eV. It is already over 1 at 0.3 eV, the lowest energy that is looked at, so no onset is given. A clear window, in which it stays under 1 just above the plasmon, is looked for only where the plasmon lies under 5 eV.", "Between 0.5 and 5 eV, a small sphere of it in water absorbs with its most prominent peak at 0.79 eV, where its cross-section for each volume is 7.5 μm² per μm³ and ε is −1.5 + 9.9i for the polarisation that absorbs most. By 5 eV that cross-section has risen further, to 47. The sphere's plasmon needs ε₁ near −3.5 and a small ε₂.", "From 6.83 eV to 6.95 eV, ε₁ is negative for one polarisation and positive for another, and that is the widest of several such stretches. But to count as hyperbolic it has to be larger in size than ε₂ in both, and no such range is 0.05 eV wide. Within that stretch it comes nearest at 6.88 eV, where ε is −0.45 + 6.4i along a, 0.12 + 6.4i along b and 0.16 + 6.1i along c."]}, "run_times": {"this_property": ["r²SCAN+rVV10 single point with independent-particle optics (8 atoms, 250 k-points, 136 bands, k·p interpolation between the k-points): 96 s on 4 vCPUs (AMD EPYC)."]}}